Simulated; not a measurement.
{"formula": "Ba3FeSb2O9", "space_group": "C2/m", "property": "magnetic ground state among collinear orders", "method": {"name": "r²SCAN+U (U = 2.5 eV on Fe)", "program": "dft", "known_error": "On oxides and halides with a U in our tests, it told rightly whether a magnet has a net moment or is an antiferromagnet in 158 of 184, missed measured ordered moments by 0.3 μB on average, and gave an order to 10 of 11 that really have none. Its competing phases and elements may have used one too. Put on one zero, their energies agreed within 0.13 meV per atom in nine of ten, but about one magnetic run in fifty ended in another state."}, "notes": ["The moments are spins alone, and a site's is that within a sphere whose radius is about 0.4 of its atom's shortest bond.", "The values with spin–orbit coupling rest on a further run, with no atom moved and the spins started along c. All the others leave it out.", "With a U, an order of the d orbitals can distort a crystal far more than it really does."], "caution": "Some of these results are doubtful; see the notes after them.", "structure": {"cell": {"a": 9.984, "b": 5.827, "c": 7.146, "beta": 91.21}, "sites": [["Ba", "2a", 0, 0, 0], ["Ba", "4i", 0.3345, 0, 0.3441], ["Fe", "2c", 0, 0, 0.5], ["Sb", "4i", 0.3315, 0, 0.8292], ["O", "2b", 0, 0.5, 0], ["O", "4e", 0.25, 0.25, 0], ["O", "4i", 0.1654, 0, 0.6781], ["O", "8j", 0.09, 0.2586, 0.3211]], "relaxed_in": "r²SCAN+U (U = 2.5 eV on Fe)", "starting_structure": "a calculated one from the Alexandria database"}, "values": {"magnetic_order": "antiferromagnetic", "kind_of_order_is_decided_in_this_method": true, "net_moment_μB_per_formula_unit": 0.0, "site_moments_μB": {"Fe": [3.45, -3.45]}, "with_spin_orbit": {"sizes_of_spin_moments_μB": {"Fe": 3.44}}, "without_it_on_the_same_k_points": {"sizes_of_spin_moments_μB": {"Fe": 3.45}}, "list_of_orders": [{"order": "the ground state's order (spins opposed in all of the Fe–Fe pairs at 5.76 Å, half at 5.80 Å and all at 7.16 Å)", "energy_meV_per_magnetic_atom": -12.1}, {"order": "spins opposed in all of the Fe–Fe pairs at 5.76 Å, half at 5.80 Å and none at 7.16 Å", "energy_meV_per_magnetic_atom": -11.8}, {"order": "spins opposed in none of the Fe–Fe pairs at 5.76 Å, all at 5.80 Å and all at 7.16 Å", "energy_meV_per_magnetic_atom": -11.1}, {"order": "spins opposed in none of the Fe–Fe pairs at 5.76 Å, all at 5.80 Å and none at 7.16 Å", "energy_meV_per_magnetic_atom": -11.0}, {"order": "parallel spins", "energy_meV_per_magnetic_atom": 0}]}, "ground_state": {"method": "r²SCAN+U", "program": "dft", "energy_above_hull_meV_per_atom": 13}, "notes_on_the_results": {"notes": ["By their coarse meshes of k-points, the list's energies can be several meV off.", "The crystal's relaxation began in space group P-3m1 with 15 atoms in the primitive cell, and didn't keep that symmetry.", "Spins are opposed in all of the Fe–Fe pairs at 5.78 Å and in none at 5.83 Å.", "This is the lowest state found from seven collinear starts. The list's distances and energies, per Fe, are from rougher runs with fewer k-points, on the structure to which parallel spins first relaxed. With the two compared states relaxed and with the full k-points, this state lies 14.0 meV per Fe below parallel spins. The list leaves out further states, from −0.9 up.", "Parallel spins gain 14.3 meV per Fe by a distortion that changes the crystal's symmetry, to which an opposed order led, and the comparison allows for that.", "The electrons with a U may settle in several states, and this is the lowest that a search found in this cell. The orbitals with a U have less symmetry than the starting structure, and the atoms were free to follow. A run that starts from free atoms' orbitals, with high parallel spins, ends instead in another metallic state. That lies 33 meV per atom above the lowest state that a search of the orbitals finds, with both on a starting guess that a learned potential had relaxed and DFT hadn't.", "The ground state's Fermi level lies about 0.5 eV above a gap of about 0.9 eV, with 2 electrons between them for every 30 atoms.", "The crystal comes out as a metal with its U, which suits insulators: a U favours moments, and an order of charges or orbitals that would open a gap can be missed."]}}